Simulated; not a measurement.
{"formula": "BaRh2Sb", "space_group": "R-3m", "property": "relaxed structure and formation energy", "method": {"name": "r²SCAN+rVV10", "program": "dft"}, "notes": ["A learned potential took the relaxation's first steps, and DFT finished it. No distortion of lower symmetry was looked for, except any that an order of spins or orbitals brings, so the crystal may be unstable against one.", "The values with spin–orbit coupling rest on a further run, with no atom moved. All the others leave it out.", "The hull is built from a list of measured and predicted phases of these elements, in the same method. Most of those were relaxed by a learned potential and then loosely by DFT, which in a few left the potential's cell as it was.", "In our tests the cohesive energies of 22 transition metals missed by 0.4 eV per atom on average, and a compound carries its elements' errors in proportion.", "The states at the Fermi level are averaged over about 0.1 eV.", "The formation energy is relative to bcc Ba, fcc Rh and rhombohedral Sb.", "Our list of phases has no other structure of this formula, so none was compared."], "values": {"formation_energy_eV_per_atom": -0.603, "energy_above_hull_meV_per_atom": 81, "cohesive_energy_eV_per_atom": 4.77, "band_gap_eV": 0.0, "states_at_fermi_level_per_eV_per_atom": 0.42, "unenhanced_sommerfeld_coefficient_mJ_per_K2_per_mol_of_atoms": 0.98, "density_g_per_cm3": 7.95, "volume_Å3_per_atom": 24.27, "magnetic_order": "none", "formation_energy_with_spin_orbit_eV_per_atom": -0.6, "band_gap_with_spin_orbit_eV": 0.0, "states_at_fermi_level_with_spin_orbit_per_eV_per_atom": 0.42, "dimensions_of_bonding": 3, "is_polar": false, "nearest_neighbours_Å": {"Rh–Sb": 2.64, "Ba–Rh": 3.24}, "neighbours": {"Ba": "8 Rh (2 at 3.24 and 6 at 3.47 Å) and 6 Sb at 3.80 Å", "Rh": "3 Sb at 2.64 Å, 3 Rh at 2.76 Å and 4 Ba (1 at 3.24 and 3 at 3.47 Å)", "Sb": "6 Rh at 2.64 Å and 6 Ba at 3.80 Å [icosahedron]"}, "lowest_mixture_of_other_formulas": [{"formula": "BaRhSb", "space_group": "P2_1/c", "share_of_atoms": 0.75, "formation_energy_eV_per_atom": -0.911, "structure_is_by_analogy": true}, {"formula": "Rh", "share_of_atoms": 0.25}], "energy_above_that_mixture_meV_per_atom": 81}, "structure": {"cell": {"a": 4.498, "c": 16.624}, "sites": [["Ba", "3a", 0, 0, 0], ["Rh", "6c", 0, 0, 0.1947], ["Sb", "3b", 0, 0, 0.5]], "relaxed_in": "r²SCAN+rVV10", "before_relaxation": {"source": "a calculated one from the Alexandria database", "space_group": "R-3m", "cell": {"a": 4.549, "c": 16.92}, "sites": [["Ba", "3a", 0, 0, 0], ["Rh", "6c", 0, 0, 0.1945], ["Sb", "3b", 0, 0, 0.5]]}}, "notes_on_the_results": {"notes": ["No lower state came from starting with parallel spins."], "on_the_method": {"known_error": "On compounds with a large volume per atom in our tests, it missed measured formation enthalpies by 0.06 eV per atom and volumes by 1.7% on average. Its competing phases and elements may have used any of our builds. Put on one zero, their energies agreed within 0.13 meV per atom in nine of ten, but about one magnetic run in fifty ended in another state."}}, "run_times": {"relaxation_and_ground_state": ["The learned potential PET-MAD, first guess at the structure, which DFT may not use (4 atoms): 16 s on 4 vCPUs (AMD EPYC).", "r²SCAN+rVV10 single point, 4 runs (4 atoms): from 7 s (320 k-points, light settings) to 10 s (320 k-points, spin-polarised, light settings) on 4 vCPUs (AMD EPYC), summing to 35 s.", "r²SCAN+rVV10 relaxation (4 atoms, 448 k-points, 6 steps): 18 s on 4 vCPUs (AMD EPYC).", "r²SCAN+rVV10 relaxation (4 atoms, 2,560 k-points, 5 steps): 17 s on 16 vCPUs (AMD EPYC).", "r²SCAN+rVV10 single point with band energies (4 atoms, 675 k-points, bands at 264 k-points): 17 s on 4 vCPUs (AMD EPYC).", "r²SCAN+rVV10 single point with density of states (4 atoms, 1,600 k-points): 23 s on 4 vCPUs (AMD EPYC).", "r²SCAN+rVV10+SOC single point with density of states (4 atoms, 1,600 k-points): 20 s on 16 vCPUs (AMD EPYC).", "Together these used 17 vCPU-minutes."]}}